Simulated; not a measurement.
{"formula": "Ca4ScAg5", "space_group": "P4/mmm", "property": "optical response and colour of a metal", "method": {"name": "r²SCAN", "program": "dft", "known_error": "In our tests on 21 metals, its reflectance near 633 nm missed the measured one by 4 percentage points in the median, but by 19 to 28 in copper, TiN and AuAl₂, and in an earlier test by 38 in VN."}, "notes": ["The spectrum is that of independent particles, without local fields or spin–orbit coupling. The free electrons' damping isn't calculated, but taken as 0.1 eV. The transitions between bands are smeared by 0.1 eV, and their lifetimes, which would smooth peaks and dips, are left out.", "A reflectance is a flat surface's at normal incidence, and the colour is that of its mirror reflection in daylight. They and ε are means over polarisations. The film is free-standing and has that mean ε, and the sunlight is AM1.5G. The sphere is far smaller than the wavelength, and a value for a range is a mean over photon energy. The dip is the lowest clear local minimum from 390 to 750 nm, and its place is only rough.", "r²SCAN puts the filled d bands of Ag too high, so any transitions from them begin too low, in a true metal by some tenths of an eV.", "The lowest plasmon is taken as the first energy at which ε₁ rises through zero with an ε₂ under 2, or under 5 if that zero is sharp. The strongest peak of energy loss can lie far higher. Over 8 eV ε₁ often grazes zero, so the plasmon can be many eV wide, and another zero could have counted. Its energy hasn't been tested against measurement."], "values": {"unscreened_plasma_energy_of_free_electrons_eV": 5.28, "least_unscreened_plasma_energy_over_polarisations_eV": 4.64, "polarisation_of_plasmon_and_onset": "across c", "lowest_plasmon_eV": 10.41, "interband_onset_eV": null, "reflectance_percent": {"450 nm": 47, "550 nm": 62, "633 nm": 67, "650 nm": 66}, "permittivity_at_633_nm": {"ε1": -8.8, "ε2": 8.4}, "dip_in_reflectance": {"wavelength_nm": 740, "reflectance_percent": 60}, "interband_ε2": {"0.5 eV": 61, "0.75 eV": 21, "1 eV": 9.1, "1.25 eV": 6.9, "1.5 eV": 7.0, "2 eV": 7.5, "3 eV": 4.2, "5 eV": 3.4}, "plasmonic_quality_−ε1/ε2_at_633_nm": 1.0, "colour_CIELAB": {"L*": 83, "a*": 0, "b*": 13, "C*": 13}, "sunlight_absorbed_by_an_opaque_piece_percent": 31, "daylight_through_a_10_nm_film_percent": 51, "width_of_hyperbolic_range_eV": 0.0, "absorption_of_a_small_sphere_in_water_um2_per_um3": {"400 to 700 nm": 45, "700 to 1350 nm": 7.4}, "mean_interband_ε2_from_800_to_2500_nm": 17}, "structure": {"cell": {"a": 3.6, "c": 18.425}, "sites": [["Ca", "2g", 0, 0, 0.1909], ["Ca", "2g", 0, 0, 0.3974], ["Sc", "1a", 0, 0, 0], ["Ag", "1d", 0.5, 0.5, 0.5], ["Ag", "2h", 0.5, 0.5, 0.0814], ["Ag", "2h", 0.5, 0.5, 0.2956]], "relaxed_in": "r²SCAN", "starting_structure": "a calculated one from the Alexandria database"}, "ground_state": {"method": "r²SCAN", "program": "dft", "energy_above_hull_meV_per_atom": 33, "magnetic_order": "none"}, "notes_on_the_results": {"notes": ["The free electrons' plasma energy is 5.28 eV (5.6 across c and 4.6 along c). The plasmon is given for light polarised across c, where the crystal conducts best. That polarisation's ε₁ first rises through zero at 3.73 eV, but with an ε₂ of 3.3 that is too damped to count as a plasmon. With such a loss a zero counts only if its width is under a fifth of its energy, and this one's width is 2.56 eV. The lowest zero that is sharp, or has little loss, is the plasmon at 10.41 eV.", "Up to 8 eV, the mean ε₂ of the transitions between bands has local peaks of 11 at 1.8 eV, 4.8 at 4.6 eV and 4.6 at 6.0 eV. For light polarised across c, the ε₂ of the transitions between bands is already over 1 at 0.3 eV, the lowest energy that is looked at, so no onset is given. A clear window, in which it stays under 1 just above the plasmon, is looked for only where the plasmon lies under 5 eV.", "At 633 nm, depending on the polarisation, it reflects 68% across c and 66% along c, a contrast of 2 points.", "Between 0.5 and 5 eV, a small sphere of it in water absorbs with its most prominent peak at 3.20 eV, where its cross-section for each volume is 68 μm² per μm³ and ε is −1.7 + 3.6i for the polarisation that absorbs most. The sphere's plasmon needs ε₁ near −3.5 and a small ε₂.", "From 4.63 eV to 5.06 eV, ε₁ is negative for one polarisation and positive for another, and that is the widest of several such stretches. But to count as hyperbolic it has to be larger in size than ε₂ in both, and no such range is 0.05 eV wide. Within that stretch it comes nearest at 4.83 eV, where ε is −0.74 + 4.2i across c and 0.66 + 3.8i along c."]}, "run_times": {"this_property": ["r²SCAN single point with independent-particle optics (10 atoms, 288 k-points, 168 bands, k·p interpolation between the k-points): 4.7 min on 4 vCPUs (Intel Xeon)."]}}